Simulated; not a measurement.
{"formula": "Gd2Pd2Cd", "space_group": "P4/mbm", "property": "orbital make-up of the electronic states", "method": {"name": "r²SCAN, with Löwdin's projections of the states", "program": "our DFT code", "known_error": "In our tests on 61 crystals, our DFT code and VASP agreed within 0.05 eV on a centre and 1 point on a share nine times in ten, but another choice of orbitals often changes a share by 10 to 60% of itself, and typically moves a centre by 0.1 eV, or by 0.3 for an early metal's d and 0.7 for a metal's p."}, "notes": ["Our DFT code projects the states on free atoms' orbitals, made orthogonal by Löwdin's method, and our own script averages over energy, so counts and shares are approximate.", "A shell's centre is the mean energy of the middle 80% of its filled states, over all its element's atoms, and its marks are the means around their 10% and 90% points. Its count includes its share of the bonds, so a formally empty shell has one too.", "In our tests against measurement (in arXiv:1505.05245 and arXiv:2007.11150), r²SCAN put the d states of Zn and Cd 1.6 to 3.2 eV too high.", "r²SCAN puts Gd's filled 4f states about 3 eV too high, and its empty ones too low.", "Energies are from the Fermi level, and states are counted down to −12 eV, or −17 for Gd 5d and Cd 4d. A shell may have gaps between its marks, so its centre is a mean and needn't be a level. Weight in a distant band can pull a mark far out, and the centre too.", "Densities of states are of both spins, and are converged to about 5%, except beside narrow peaks and in dips. Those at the Fermi level are averaged over about 0.1 eV, so beside a steep edge they take in its tail.", "The rest of the states lies in shells that aren't named, such as most elements' outer s, or in no orbital, as between the atoms. Most metals' empty p shells aren't projected on, so their neighbours' counts and shares take in part of that weight.", "The d shell of Gd is wide enough to take in part of the neighbours' states, so its weight in the filled states and at the Fermi level can be too high.", "These states are calculated without spin–orbit coupling, which would split Gd 4f.", "The remaining notes are on the crystal's structure and ground state.", "r²SCAN can choose the wrong magnetic order in a metal."], "structure": {"cell": {"a": 7.688, "c": 3.787}, "sites": [["Gd", "4g", 0.1733, 0.6733, 0], ["Pd", "4h", 0.3716, 0.8716, 0.5], ["Cd", "2b", 0, 0, 0.5]], "relaxed_in": "r²SCAN", "starting_structure": "a calculated one from the Materials Project"}, "values": {"filled_shells": {"Gd 5d": {"electrons_per_atom": 2.2, "centre_eV": -2.29, "lower_mark_eV": -4.5, "upper_mark_eV": -0.2}, "Gd 4f": {"electrons_per_atom": 7.1, "centre_eV": -5.5, "lower_mark_eV": -5.5, "upper_mark_eV": -5.5}, "Pd 4d": {"electrons_per_atom": 9.3, "centre_eV": -3.39, "lower_mark_eV": -4.3, "upper_mark_eV": -2.4}, "Cd 4d": {"electrons_per_atom": 9.9, "centre_eV": -8.87, "lower_mark_eV": -8.9, "upper_mark_eV": -8.8}}, "states_at_the_fermi_level_per_eV_per_atom": 0.63, "mean_states_per_eV_per_atom_in_ranges_from_the_fermi_level": {"−1.5 to 0 eV": 0.49, "−0.3 to 0 eV": 0.61, "0 to 0.3 eV": 0.59, "0 to 1.5 eV": 0.77}, "shares_at_the_fermi_level_percent": {"Gd 5d": 64, "Pd 4d": 7, "Gd 4f": 3, "the rest": 26}, "states_at_the_fermi_level_per_eV_per_atom_of_its_element": {"Gd 5d": 1.0, "Gd 4f": 0.046, "Pd 4d": 0.11, "Cd 4d": 0.009}}, "ground_state": {"method": "r²SCAN", "program": "our DFT code", "energy_above_hull_meV_per_atom": 0, "magnetic_order": "antiferromagnetic"}, "notes_on_the_results": {"notes": ["Within 1.5 eV of the Fermi level the density of states, per eV and atom and averaged over about 0.1 eV, is highest (3.24) at the upper end of that range. Within 1.5 eV of the Fermi level it is lowest (0.34) at the lower end of that range."]}, "run_times": {"this_property": ["Our DFT code, r²SCAN single point with density of states (20 atoms, 5×5×5 k-mesh, 9×9×9 k-mesh for the density of states, spin-polarised): 2.6 min on 16 vCPUs (AMD EPYC)."]}}